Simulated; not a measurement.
{"formula": "Ba4Cu3Ge20", "space_group": "Pm-3n", "property": "the elastic constants, and the bulk, shear and Young's moduli, in a hybrid", "method": {"name": "small strains in a hybrid, starting from the crystal as relaxed in r²SCANh", "program": "dft", "run_in": "r²SCANh", "as_run": ["The DFT code strained the relaxed crystal in r²SCANh. Its stresses are corrected for a coarse k-mesh by runs of r²SCAN. r²SCAN has next to no gap there, so that correction is rough. With unscreened exchange a metal's shear constants may be further off. In our tests of HSE06 on six metals, a third fewer k-points along each axis of the coarse mesh moved the bulk modulus by up to 1% and the shear modulus by up to 17%."], "by_quantity": ["elastic constant C₁₁, elastic constant C₁₂, elastic constant C₁₃, elastic constant C₃₃, elastic constant C₄₄, elastic constant C₆₆, isotropic Poisson's ratio, isotropic shear modulus, isotropic Young's modulus: r²SCANh; perhaps far from converged in the k-mesh"], "in_general": "The crystal is strained slightly along each independent direction, in the hybrid that relaxed it and its own magnetic order. Each cell's atoms are relaxed on a coarse k-mesh, and r²SCAN's change of stress on a fine one corrects for that, except in a magnetic or correlated insulator, or where a strain nearly closes r²SCAN's gap. The moduli are Hill's means at 0 K. The DFT code relaxes the crystal and each strained cell's atoms, and gives the stresses. Our own scripts combine them and fit the constants.", "caveats": ["A hybrid's shear constants of a metal may be far from converged on this k-mesh, and any instability may be the mesh's. In one test in PBE0, C₁₁ − C₁₂ ran from −29 to +86 GPa over five meshes.", "Those differ slightly, which adds to the error of any difference between the runs, and can by itself fail a check."]}, "caution": "Some of these results are doubtful; see the notes after them.", "structure": {"cell": {"a": 10.674}, "sites": [["Ba", "2a", 0, 0, 0], ["Ba", "6c", 0.25, 0, 0.5], ["Cu", "6d", 0.25, 0.5, 0], ["Ge", "16i", 0.1831, 0.1831, 0.1831], ["Ge", "24k", 0, 0.1196, 0.3153]], "relaxed_in": "r²SCANh", "starting_structure": "a measured one from the Crystallography Open Database"}, "values": {"bulk_modulus_in_GPa": 66, "shear_modulus_in_GPa": 32, "Young's_modulus_in_GPa": 83}, "notes_on_the_results": {"notes": ["The DFT code strained the relaxed crystal in r²SCANh. Its stresses are corrected for a coarse k-mesh by runs of r²SCAN. r²SCAN has next to no gap there, so that correction is rough. With unscreened exchange a metal's shear constants may be further off. In our tests of HSE06 on six metals, a third fewer k-points along each axis of the coarse mesh moved the bulk modulus by up to 1% and the shear modulus by up to 17%.", "Elastic constants in GPa (atoms relaxed under strains of about 2%): C₁₁ = 98.7, C₁₂ = 49.7, C₄₄ = 38.7.", "A polycrystal, by Hill's mean: bulk modulus 66.0 GPa, shear modulus 32.2 GPa, Young's modulus 83.1 GPa, Poisson's ratio 0.29.", "A strain moves atoms by up to 0.11 Å, so a constant may depend on the strain's size.", "Held at r²SCANh's lattice and not its own, and with its atoms relaxed, r²SCAN gives a bulk modulus of 65.9 GPa and a shear modulus of 33.1 GPa."]}, "run_times": {"this_calculation": ["r²SCAN relaxation in a fixed cell for the elastic constants, 3 runs (54 atoms, 6×6×6 k-mesh): from 9.8 min (3 steps) to 60 min (7 steps) on 16 vCPUs, summing to 1.8 h.", "r²SCANh relaxation in a fixed cell for the elastic constants, 2 runs (54 atoms, 4 k-points, 6 steps): 16 to 28 min each on 32 vCPUs (AMD EPYC).", "r²SCAN single point for the elastic constants, 2 runs (54 atoms, 4 k-points): 57 to 58 s each on 4 vCPUs (Intel Xeon).", "r²SCAN single point for the elastic constants, 2 runs (54 atoms, 6×6×6 k-mesh): 7.1 to 13 min each on 16 vCPUs (Intel Xeon).", "Together these used 57 vCPU-hours."]}}